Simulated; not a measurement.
{"material": "A free film of α (corundum, R-3c) Al2O3 with (01-12) faces, 5 layers of cations thick, at its crystal's own lattice, bare", "series": ["A free film of α (corundum, R-3c) Al2O3 with (01-12) faces, at its crystal's own lattice, bare. What changes is the thickness."], "method": "Plane-wave PAW DFT in VASP 6.6.1, with static nuclei and a 600 eV cutoff, on a neutral periodic film of Al10O15 with 14 Å of vacuum and a dipole correction. It was cut from the crystal's r²SCAN+rVV10 structure (indexed on a cell of 4.750, 4.750 and 12.963 Å at 90.0°, 90.0° and 120.0°), with a face of 4.750 × 5.118 Å at 90.0°. Energies are on a 3×3 k-mesh. Levels are on a 4×4 one with Γ, which can miss a band's edge, and so are HSE06's energies, as differences from r²SCAN+rVV10's. One-shot HSE06 is HSE06's energy and levels on r²SCAN+rVV10's orbitals, without self-consistency. There is no vibrational energy, substrate or electrode. The learned potential PET-MAD, with an electrostatic term of ours, relaxed 362 arrangements of a face on 1 cut between the layers of cations, with the inside held, and then 20 whole films. With its steps, r²SCAN+rVV10 relaxed 2 structures, and this is the lowest that keeps the phase. The others ended +0.03 eV from it. No larger cell was searched, and no other phase unless the film fell into it. Every atom was free, with no symmetry. The other functionals' values are single points on that structure and on its crystal's. By our own marks, a film keeps its phase if at most a twentieth of its middle layers' bonds break, as few are new, and as vectors they lie within 0.35 Å of the crystal's on average. A bond that moves by over 1.2 Å counts as broken.", "known_errors": ["r²SCAN+rVV10's bare surface energies, as means over Wulff shapes, against 17 measured on oxides, nearly all by calorimetry on powders: 28% off on average (our mark is 25%), and 7 are too large in size; the changes between them are 79% off (mark 50%), and 37 of 49 go the right way. This missed our marks. The measurements disagree too: monoclinic ZrO2 has 3.45 J/m² by its heat of solution (Radha et al., 2009), and 1.93 by that of adsorbing water (Drazin and Castro, 2015).", "r²SCAN+rVV10's shifts of the outer atoms, against 18 from diffraction on TiO2, Al2O3, MgO and ZnO: 64% off on average (our mark is 40%), and 12 are too large in size; 16 of 18 have the right sign. This missed our marks.", "The crystals' ionisation energies in HSE06, one-shot or self-consistent, against 9 from photoemission on oxides and GaN: 7% off on average (our mark is 10%), and 3 are too large in size; the changes between them are 71% off (mark 50%), and 24 of 27 go the right way. This missed our marks.", "A search with twice the effort, from another seed, found a lower form, by over 0.02 J/m², in 0 of 40 bare films that keep their phase. The largest gain was 0.00 J/m², or 0% of their mean surface energy.", "The records give the forms so found, but a film with no such start may have missed as much.", "In PBEsol, Quantum ESPRESSO's energies for each area differ from VASP's by 1.1% on average, in 82 of our bare films.", "On average over the 27 of our bare Al2O3 films that had both, one-shot HSE06 differs from self-consistent HSE06 by 0.2% in the energy for each area, +0.06 eV (+0.8%) in the ionisation energy and -0.01 eV (-0.2%) in the gap."], "thickness_at_the_crystal's_density_nm": 0.87, "r²SCAN+rVV10_phase": "Of the 32 bonds that its middle has as cut, it has broken 0, and it has made 0 new. As vectors they lie 0.12 Å from the crystal's. The coordination there is 5.7. So it keeps its phase.", "energies": {"about": "The film's energy over that of its crystal, for the area of its two faces, so it's their mean.", "surface_energy_J_per_m2": {"r²SCAN+rVV10": 2.607, "r²SCAN": 2.366, "PBEsol": 2.235, "LDA": 2.474, "one-shot HSE06": 2.182, "spread_as_percent_of_the_main_value": 16}, "the_compound's_usual_phase": "α (corundum, R-3c)", "the_film's_energy_over_that_phase's_crystal_meV_per_cation": {"r²SCAN+rVV10": 791.0, "r²SCAN": 717.8, "PBEsol": 678.1, "LDA": 750.8, "one-shot HSE06": 662.0}}, "r²SCAN+rVV10_stress": {"about": "The film's stress beyond its crystal's, as the mean of its two faces. It's positive where a face would shrink, and x is along the cell's first axis.", "surface_stress_N_per_m": {"xx": -1.14, "yy": 0.87, "xy": 0.55}}, "levels_eV": {"the_top's_vacuum_over_the_bottom's": {"r²SCAN+rVV10": 1.87, "r²SCAN": 1.88, "PBEsol": 1.77, "LDA": 1.76}, "about_the_edges": "Against the vacuum beside each face. The film's own edges are its last filled and first empty levels, wherever in the film they lie. The crystal's edges are those of the bulk, placed by the mean potential at the middle layers' cations, so they leave out surface states and confinement.", "the_film's_own_edges": {"r²SCAN+rVV10": {"top": {"ionisation_energy": 7.65, "electron_affinity": 3.63}, "bottom": {"ionisation_energy": 5.79, "electron_affinity": 1.77}, "gap": 4.02}, "one-shot HSE06": {"top": {"ionisation_energy": 8.55, "electron_affinity": 3.51}, "bottom": {"ionisation_energy": 6.68, "electron_affinity": 1.65}, "gap": 5.03}}, "the_crystal's_edges": {"r²SCAN+rVV10": {"top": {"ionisation_energy": 9.1, "electron_affinity": 1.91}, "bottom": {"ionisation_energy": 7.23, "electron_affinity": 0.04}, "gap": 7.19}, "one-shot HSE06": {"top": {"ionisation_energy": 9.91, "electron_affinity": 1.77}, "bottom": {"ionisation_energy": 8.04, "electron_affinity": -0.09}, "gap": 8.14}}}, "r²SCAN+rVV10_structure": {"about": "Coordinations are Hoppe's effective ones, with their weighted bond lengths. An anion's charge is Bader's, with its hydrogens'. A face's anions are those down to 1.2 Å under its outer layer of cations.", "space_group_within_0.05_A": "P1", "its_cut_leaves_two_like_faces": false, "the_crystal": {"coordination": 5.8, "bond_A": 1.899, "bader_charge_e": 2.52, "anions": ["6 O on 4 cations at 1.91 Å, -1.68 e"]}, "layers_of_cations_from_the_top": {"coordination": [3.7, 5.6, 5.7, 5.8, 4.8], "bond_A": [1.785, 1.891, 1.89, 1.913, 1.853], "bader_charge_e": [2.48, 2.52, 2.52, 2.51, 2.5]}, "spacings_between_them_A": [1.874, 1.44, 2.106, 1.282], "their_changes_from_the_crystal's_percent": [-8.9, 1.7, 2.3, -9.4], "each_face's_anions_and_any_foreign_ones_inside": {"top": ["1 O on 2 cations at 1.71 Å, -1.60 e", "2 O on 3 cations at 1.81 Å, -1.66 e"], "bottom": ["2 O on 3 cations at 1.85 Å, -1.65 e", "2 O on 4 cations at 1.93 Å, -1.68 e"]}, "cell_A": [[4.75, 0.0, 0.0], [0.0, 5.118, 0.0], [0.0, 0.0, 22.2]], "fractional_positions": {"O": "0.2473 0.5789 0.6844; 0.8511 0.8302 0.6264; 0.6633 0.3774 0.6233; 0.1549 0.2597 0.5683; 0.3386 0.7410 0.5680; 0.6990 0.1069 0.5182; 0.8095 0.6127 0.5179; 0.1614 0.9868 0.4705; 0.3516 0.4817 0.4691; 0.6589 0.8204 0.4120; 0.8503 0.3204 0.4117; 0.2005 0.6840 0.3575; 0.3094 0.1840 0.3573; 0.8445 0.0698 0.3158; 0.6660 0.5700 0.3156", "Al": "0.5180 0.6971 0.6421; 0.0125 0.4854 0.6298; 0.9948 0.9164 0.5543; 0.5105 0.3818 0.5488; 0.5024 0.8257 0.4873; 0.0068 0.3355 0.4861; 0.0084 0.9658 0.3924; 0.5023 0.4659 0.3913; 0.5336 0.8961 0.3342; 0.9772 0.3953 0.3339"}}, "run_times": ["a crystal's r²SCAN+rVV10 relaxation in VASP, with steps from PET-MAD (10 atoms): 409 s on 8 vCPUs (AMD EPYC).", "a search of the faces with the learned potential PET-MAD, 2 runs (25 atoms): 133 to 265 s each on 16 vCPUs (AMD EPYC).", "a film's r²SCAN+rVV10 relaxation in VASP, with steps from PET-MAD, 2 runs (25 atoms): 198 to 212 s each on 16 vCPUs (AMD EPYC).", "a film's single points in VASP, in r²SCAN+rVV10, r²SCAN, PBEsol and the LDA, with Bader's charges by critic2 (25 atoms): 274 s on 16 vCPUs (AMD EPYC).", "a film's one-shot HSE06 single point in VASP, after one in r²SCAN+rVV10 (25 atoms): 200 s on 16 vCPUs (AMD EPYC).", "a crystal's single points in VASP, in r²SCAN+rVV10, r²SCAN, PBEsol and the LDA, with Bader's charges by critic2, 2 runs (10 atoms): 185 to 245 s each on 8 vCPUs (AMD EPYC, Intel Xeon).", "a crystal's one-shot HSE06 single point in VASP, after one in r²SCAN+rVV10 (10 atoms): 186 s on 16 vCPUs (AMD EPYC).", "a crystal's one-shot HSE06 single point in VASP, after one in r²SCAN+rVV10 (10 atoms): 212 s on 8 vCPUs (AMD EPYC).", "a crystal's r²SCAN+rVV10 relaxation in VASP, with steps from PET-MAD (10 atoms): 394 s on 16 vCPUs (Intel Xeon)."]}